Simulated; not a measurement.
{"formula": "Mn5Ti3O16", "space_group": "Cm", "property": "band gap and magnetic moments under pressure", "method": {"name": "r²SCAN+U (U = 1.7 eV on Mn and 1.4 eV on Ti), from cells of slightly less and more volume with the shape and atoms relaxed, at 0 K", "program": "dft", "known_error": "In our tests of r²SCAN on nine mostly stiff crystals without moments, the gap's dE/d ln V was on average 1.0 eV from the measured one and its dE/dP 7 meV per GPa, though a soft crystal's error per GPa can be many times that, and those tests say nothing of a magnet's slopes."}, "notes": ["The remaining notes are on the crystal's structure and ground state.", "In our tests on oxides, the gap in r²SCAN with a U missed measured ones by 0.5 eV on average, and was about as often too wide as too narrow.", "r²SCAN+U can choose the wrong magnetic order, or give one to a crystal that really has none."], "structure": {"cell": {"a": 10.016, "b": 5.795, "c": 8.722, "beta": 90.96}, "sites": [["Mn", "2a", 0, 0, 0], ["Mn", "2a", 0.1599, 0, 0.2735], ["Mn", "2a", 0.4955, 0, 0.7703], ["Mn", "4b", 0.4156, 0.2481, 0.4992], ["Ti", "2a", 0.6679, 0, 0.4927], ["Ti", "4b", 0.2501, 0.2502, 0.9955], ["O", "2a", 0.1579, 0, 0.8862], ["O", "2a", 0.3028, 0, 0.1362], ["O", "2a", 0.3522, 0, 0.6263], ["O", "2a", 0.4908, 0, 0.3889], ["O", "2a", 0.6554, 0, 0.892], ["O", "2a", 0.8349, 0, 0.1049], ["O", "2a", 0.8358, 0, 0.6048], ["O", "2a", 0.9964, 0, 0.3928], ["O", "4b", 0.0649, 0.284, 0.6319], ["O", "4b", 0.0869, 0.2114, 0.1319], ["O", "4b", 0.244, 0.2436, 0.3912], ["O", "4b", 0.415, 0.2435, 0.8907]], "relaxed_in": "r²SCAN+U (U = 1.7 eV on Mn and 1.4 eV on Ti)", "starting_structure": "a calculated one from the Alexandria database"}, "values": {"gap_slope_with_pressure_meV_per_GPa": 21.8, "gap_slope_with_log_volume_eV": -3.13, "least_direct_gap_slope_with_log_volume_eV": -3.23, "log_moment_slope_with_log_volume": 0.59, "hydrostatic_bulk_modulus_GPa": 144}, "ground_state": {"method": "r²SCAN+U", "program": "dft", "energy_above_hull_meV_per_atom": 86, "band_gap_eV": 2.14, "magnetic_order": "ferrimagnetic"}, "notes_on_the_results": {"notes": ["With 2% less and more volume (steps of 0.02 in ln V), and the shape and atoms relaxed, in the same magnetic order, the pressure changes by +3.01 and −2.74 GPa, which is a bulk modulus of 144 GPa. Each 1% of volume changes a by 0.27%, b by 0.26% and c by 0.48%, and the angles too.", "The r²SCAN+U gap changes by +61 meV when squeezed and by −65 meV when stretched, so dE/d ln V is −3.13 eV and dE/dP is 21.8 meV per GPa.", "The least direct gap changes by +63 meV when squeezed and by −67 meV when stretched, so its dE/d ln V is −3.23 eV and its dE/dP is 22.5 meV per GPa.", "The integral of the spin density's size, which is 0.69 μB per atom, changes by −1.13% when squeezed and by +1.23% when stretched, so d ln m/d ln V is 0.59. The net moment doesn't change."]}, "run_times": {"this_property": ["r²SCAN+U relaxation in a fixed cell, 7 runs (24 atoms, 180 k-points, spin-polarised): from 41 s (1 step) to 2.0 min (5 steps) on 16 vCPUs (AMD EPYC), summing to 10 min.", "r²SCAN+U single point with band energies, 3 runs (24 atoms, 180 k-points, bands at 62 k-points, spin-polarised): 48 to 49 s each on 16 vCPUs, summing to 2.4 min.", "Together these used 3.3 vCPU-hours."]}}